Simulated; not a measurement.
{"material": "monolayer BiOI on Mg(0001)", "family": "contacts to monolayer semiconductors", "design": {"channel": "BiOI", "contact": "Mg", "face": null}, "system": "monolayer BiOI on Mg(0001)", "channel": "BiOI", "contact": "Mg", "contact_structure": "hcp", "contact_face": "(0001)", "method": "One unstrained sheet on a slab of the contact, relaxed in r²SCAN+rVV10 by our DFT code, with 0.1 eV of Gaussian smearing, from a structure that the learned potential PET-MAD had chosen and relaxed. The Fermi level and the electrostatic potential are from r²SCAN+rVV10 single points in our DFT code. The work of separation is from r²SCAN+rVV10 single points on the whole and its two parts, in our DFT code. The free sheet's HSE06 band edges, from our DFT code, with spin–orbit shifts from HSE06 runs with and without the coupling in our DFT code, are placed by the electrostatic potential at the sheet's innermost atoms. The values are the cells' weighted mean. The check against measurements used spin–orbit shifts from r²SCAN+rVV10 in VASP, and wasn't repeated with the shifts that are used here.", "check_against_measurements": {"summary": "Against published spectra of 18 monolayers on clean conductors (such as those of Bruix et al.), hole barriers were 0.20 eV off (root mean square, and 0.64 at worst), and the change from one channel to another 0.13 eV off, while three monolayer transistors' electron barriers (Xing et al. and Liu et al.) were 0.16 to 0.63 eV under the calculated ones. The change from one contact to another is much less sure: in those spectra it was 0.23 eV off, no better than predicting no change (0.20), and in devices, mostly of thicker flakes that were calculated as one sheet, it was 0.34 eV off against 0.42, a gain that rests on one laboratory's series, with only 5 of 14 large calculated changes measured at half their size or more. One more measured contact gave no result, as its relaxation didn't settle. A later comparison, with one spectrum each of MoSSe, WSSe, PtTe₂, phosphorene, arsenene and PbI₂ (such as that of Sakano et al.), was worse: their hole barriers were 0.38 eV off (0.73 for phosphorene), and a change of channel 0.41 eV, against 0.73 for predicting none. Beyond those, only the dichalcogenides of Mo and W, PtSe₂, InSe and GaSe were compared. The other properties, the metallic compounds and most of the other contacts weren't.", "properties": {"electron barrier": {"bar": "missed, with an error of 0.23 eV in a change of contact in spectra, against 0.20 for predicting no change, though it met the bar in devices and, over all the spectra, for a change of channel", "least_change_taken_as_resolved": "0.45 eV"}, "hole barrier": {"bar": "missed, with an error of 0.23 eV in a change of contact in spectra, against 0.20 for predicting no change, though it met the bar in devices and, over all the spectra, for a change of channel", "least_change_taken_as_resolved": "0.45 eV"}}, "failed": {"a barrier's change between two contacts, against spectra": "an error in a change of 0.23 eV, against a bar of 0.40 and 0.20 for predicting no change, though it beat that against devices"}}, "limits": "This is an ideal, clean and static contact to an undoped sheet, unlike a metal that is evaporated straight onto one. The free sheet's edges are moved rigidly, which leaves out the contact's screening of the gap and the mixing of their states. Barriers read from transistors can be far lower. Only pure Fe, Co and Ni have spin, and no charge density wave is looked for, though a contact's free top layer can relax into one. The sheet can shift one thin slab's work function by up to about 0.3 eV.", "caution": "Some of these results are doubtful; see the notes after them.", "definitions": "The electron barrier is the sheet's conduction edge less the Fermi level, and the hole barrier the Fermi level less its valence edge. The spacing is between the two facing planes of atoms. The work of separation parts the two without letting either relax.", "free_sheet": {"structure": "matlockite type", "lattice_A": [3.984, 3.984], "ionisation_energy_eV": 6.767, "electron_affinity_eV": 4.824}, "values": {"electron_barrier_eV": -0.647, "hole_barrier_eV": 2.59, "work_function_of_slab_underside_eV": 3.901, "vacuum_level_change_on_adding_sheet_eV": 0.308, "rigid_work_of_separation_J_per_m2": 0.252, "spacing_between_outer_planes_A": 3.522}, "cells": [{"contact_thickness": "4 planes", "contact_strains": [0.0251, -0.0136], "area_A2": 79.38, "weight": 0.5, "values": {"electron_barrier_eV": -0.644, "hole_barrier_eV": 2.587, "work_function_of_slab_underside_eV": 3.912, "vacuum_level_change_on_adding_sheet_eV": 0.299, "rigid_work_of_separation_J_per_m2": 0.25, "spacing_between_outer_planes_A": 3.529}, "largest_force_eV_per_A": 0.009, "structure_from_learned_potential": {"cell_A": [[3.984, 3.984, 0.0], [-11.953, 7.969, 0.0], [0.0, 0.0, 31.233]], "symbols": ["Bi", "I", "Bi", "O", "O", "I", "Bi", "I", "Bi", "O", "O", "I", "Bi", "I", "Bi", "O", "O", "I", "Bi", "I", "Bi", "O", "O", "I", "Bi", "I", "Bi", "O", "O", "I", "Mg", "Mg", "Mg", "Mg", "Mg", "Mg", "Mg", "Mg", "Mg", "Mg", "Mg", "Mg", "Mg", "Mg", "Mg", "Mg", "Mg", "Mg", "Mg", "Mg", "Mg", "Mg", "Mg", "Mg", "Mg", "Mg", "Mg", "Mg", "Mg", "Mg", "Mg", "Mg", "Mg", "Mg", "Mg", "Mg"], "positions_A": [[-12.266, 12.097, 22.364], [-10.271, 14.084, 24.231], [-10.276, 14.086, 19.934], [-12.263, 14.085, 21.114], [-10.273, 12.095, 21.112], [-12.263, 12.094, 17.91], [-8.28, 8.111, 22.37], [-6.287, 10.101, 24.232], [-6.294, 10.105, 19.942], [-8.28, 10.102, 21.118], [-6.287, 8.11, 21.117], [-8.282, 8.114, 17.948], [-8.285, 12.1, 22.369], [-6.288, 14.086, 24.229], [-6.289, 14.083, 19.937], [-8.282, 14.086, 21.113], [-6.288, 12.094, 21.117], [-8.27, 12.091, 17.976], [-4.295, 4.125, 22.369], [-2.301, 6.114, 24.229], [-2.31, 6.119, 19.938], [-4.295, 6.117, 21.118], [-2.303, 4.123, 21.112], [-4.295, 4.132, 17.976], [-4.298, 8.115, 22.371], [-2.301, 10.099, 24.233], [-2.303, 10.099, 19.942], [-4.295, 10.102, 21.119], [-2.303, 8.11, 21.117], [-4.288, 8.104, 17.95], [0.853, 3.062, 14.817], [-0.034, -0.033, 14.893], [-1.366, 5.277, 14.817], [-2.249, 2.177, 14.722], [-3.575, 7.493, 14.883], [-4.46, 4.392, 14.893], [-5.796, 9.706, 14.746], [-6.672, 6.601, 14.746], [-8.89, 8.819, 14.88], [-0.443, 1.771, 12.216], [-9.297, 10.625, 12.216], [-2.656, 3.984, 12.216], [0.443, 4.87, 12.216], [-4.87, 6.198, 12.216], [-1.771, 7.084, 12.216], [-7.084, 8.412, 12.216], [-7.969, 5.313, 12.216], [-10.182, 7.526, 12.216], [0.885, 3.099, 9.612], [0.0, 0.0, 9.612], [-1.328, 5.313, 9.612], [-2.214, 2.214, 9.612], [-3.542, 7.526, 9.612], [-4.427, 4.427, 9.612], [-5.755, 9.74, 9.612], [-6.641, 6.641, 9.612], [-8.854, 8.854, 9.612], [-0.443, 1.771, 7.0], [-9.297, 10.625, 7.0], [-2.656, 3.984, 7.0], [0.443, 4.87, 7.0], [-4.87, 6.198, 7.0], [-1.771, 7.084, 7.0], [-7.084, 8.412, 7.0], [-7.969, 5.313, 7.0], [-10.182, 7.526, 7.0]]}, "structure_after_dft": {"cell_A": [[3.984, 3.984, 0.0], [-11.953, 7.969, 0.0], [0.0, 0.0, 31.233]], "symbols": ["Bi", "I", "Bi", "O", "O", "I", "Bi", "I", "Bi", "O", "O", "I", "Bi", "I", "Bi", "O", "O", "I", "Bi", "I", "Bi", "O", "O", "I", "Bi", "I", "Bi", "O", "O", "I", "Mg", "Mg", "Mg", "Mg", "Mg", "Mg", "Mg", "Mg", "Mg", "Mg", "Mg", "Mg", "Mg", "Mg", "Mg", "Mg", "Mg", "Mg", "Mg", "Mg", "Mg", "Mg", "Mg", "Mg", "Mg", "Mg", "Mg", "Mg", "Mg", "Mg", "Mg", "Mg", "Mg", "Mg", "Mg", "Mg"], "positions_A": [[-12.264, 12.094, 22.526], [-10.272, 14.086, 24.365], [-10.272, 14.087, 20.097], [-12.264, 14.088, 21.296], [-10.271, 12.094, 21.296], [-12.266, 12.093, 18.204], [-8.279, 8.109, 22.526], [-6.288, 10.102, 24.364], [-6.29, 10.104, 20.098], [-8.28, 10.103, 21.296], [-6.288, 8.109, 21.296], [-8.285, 8.115, 18.196], [-8.281, 12.094, 22.528], [-6.288, 14.087, 24.365], [-6.288, 14.085, 20.097], [-8.281, 14.085, 21.296], [-6.289, 12.094, 21.296], [-8.275, 12.092, 18.191], [-4.296, 4.124, 22.528], [-2.303, 6.117, 24.365], [-2.305, 6.117, 20.097], [-4.296, 6.116, 21.296], [-2.305, 4.125, 21.296], [-4.298, 4.13, 18.19], [-4.297, 8.111, 22.526], [-2.304, 10.102, 24.364], [-2.302, 10.1, 20.098], [-4.296, 10.102, 21.296], [-2.303, 8.11, 21.296], [-4.291, 8.105, 18.196], [0.855, 3.066, 14.647], [-0.032, -0.026, 14.728], [-1.365, 5.284, 14.649], [-2.249, 2.182, 14.616], [-3.575, 7.499, 14.689], [-4.456, 4.398, 14.729], [-5.795, 9.712, 14.623], [-6.671, 6.606, 14.622], [-8.886, 8.824, 14.691], [-0.443, 1.771, 12.058], [-9.297, 10.625, 12.058], [-2.656, 3.984, 12.058], [0.443, 4.87, 12.058], [-4.87, 6.198, 12.058], [-1.771, 7.084, 12.058], [-7.084, 8.412, 12.058], [-7.969, 5.313, 12.058], [-10.182, 7.526, 12.058], [0.885, 3.099, 9.461], [0.0, 0.0, 9.461], [-1.328, 5.313, 9.461], [-2.214, 2.214, 9.461], [-3.542, 7.526, 9.461], [-4.427, 4.427, 9.461], [-5.755, 9.74, 9.461], [-6.641, 6.641, 9.461], [-8.854, 8.854, 9.461], [-0.443, 1.771, 6.858], [-9.297, 10.625, 6.858], [-2.656, 3.984, 6.858], [0.443, 4.87, 6.858], [-4.87, 6.198, 6.858], [-1.771, 7.084, 6.858], [-7.084, 8.412, 6.858], [-7.969, 5.313, 6.858], [-10.182, 7.526, 6.858]]}}, {"contact_thickness": "5 planes", "contact_strains": [0.0251, -0.0136], "area_A2": 79.38, "weight": 0.5, "values": {"electron_barrier_eV": -0.65, "hole_barrier_eV": 2.593, "work_function_of_slab_underside_eV": 3.89, "vacuum_level_change_on_adding_sheet_eV": 0.316, "rigid_work_of_separation_J_per_m2": 0.255, "spacing_between_outer_planes_A": 3.515}, "largest_force_eV_per_A": 0.006, "structure_from_learned_potential": {"cell_A": [[3.984, 3.984, 0.0], [-11.953, 7.969, 0.0], [0.0, 0.0, 33.81]], "symbols": ["Bi", "I", "Bi", "O", "O", "I", "Bi", "I", "Bi", "O", "O", "I", "Bi", "I", "Bi", "O", "O", "I", "Bi", "I", "Bi", "O", "O", "I", "Bi", "I", "Bi", "O", "O", "I", "Mg", "Mg", "Mg", "Mg", "Mg", "Mg", "Mg", "Mg", "Mg", "Mg", "Mg", "Mg", "Mg", "Mg", "Mg", "Mg", "Mg", "Mg", "Mg", "Mg", "Mg", "Mg", "Mg", "Mg", "Mg", "Mg", "Mg", "Mg", "Mg", "Mg", "Mg", "Mg", "Mg", "Mg", "Mg", "Mg", "Mg", "Mg", "Mg", "Mg", "Mg", "Mg", "Mg", "Mg", "Mg"], "positions_A": [[-7.816, 11.618, 24.949], [-5.825, 13.606, 26.808], [-5.831, 13.613, 22.518], [-7.817, 13.61, 23.699], [-5.825, 11.616, 23.694], [-7.816, 11.626, 20.562], [-3.837, 7.638, 24.949], [-1.841, 9.622, 26.807], [-1.842, 9.624, 22.517], [-3.834, 9.626, 23.695], [-1.84, 7.633, 23.697], [-3.822, 7.632, 20.563], [-3.834, 11.621, 24.944], [-1.84, 13.606, 26.809], [-1.843, 13.611, 22.515], [-3.831, 13.609, 23.695], [-1.842, 11.619, 23.694], [-3.83, 11.619, 20.49], [0.148, 3.654, 24.95], [2.145, 5.637, 26.81], [2.145, 5.639, 22.521], [0.151, 5.641, 23.699], [2.144, 3.649, 23.697], [0.161, 3.642, 20.535], [0.152, 7.634, 24.949], [2.143, 9.623, 26.81], [2.138, 9.63, 22.52], [0.152, 9.625, 23.698], [2.144, 7.633, 23.697], [0.149, 7.639, 20.527], [0.852, 3.065, 17.467], [-0.031, -0.037, 17.478], [-1.368, 5.278, 17.323], [-2.245, 2.173, 17.328], [-3.576, 7.494, 17.476], [-4.462, 4.391, 17.462], [-5.791, 9.701, 17.302], [-6.675, 6.603, 17.405], [-8.892, 8.817, 17.394], [-0.443, 1.771, 14.801], [-9.297, 10.625, 14.801], [-2.656, 3.984, 14.801], [0.443, 4.87, 14.801], [-4.87, 6.198, 14.801], [-1.771, 7.084, 14.801], [-7.084, 8.412, 14.801], [-7.969, 5.313, 14.801], [-10.182, 7.526, 14.801], [0.885, 3.099, 12.206], [0.0, 0.0, 12.206], [-1.328, 5.313, 12.206], [-2.214, 2.214, 12.206], [-3.542, 7.526, 12.206], [-4.427, 4.427, 12.206], [-5.755, 9.74, 12.206], [-6.641, 6.641, 12.206], [-8.854, 8.854, 12.206], [-0.443, 1.771, 9.61], [-9.297, 10.625, 9.61], [-2.656, 3.984, 9.61], [0.443, 4.87, 9.61], [-4.87, 6.198, 9.61], [-1.771, 7.084, 9.61], [-7.084, 8.412, 9.61], [-7.969, 5.313, 9.61], [-10.182, 7.526, 9.61], [0.885, 3.099, 7.0], [0.0, 0.0, 7.0], [-1.328, 5.313, 7.0], [-2.214, 2.214, 7.0], [-3.542, 7.526, 7.0], [-4.427, 4.427, 7.0], [-5.755, 9.74, 7.0], [-6.641, 6.641, 7.0], [-8.854, 8.854, 7.0]]}, "structure_after_dft": {"cell_A": [[3.984, 3.984, 0.0], [-11.953, 7.969, 0.0], [0.0, 0.0, 33.81]], "symbols": ["Bi", "I", "Bi", "O", "O", "I", "Bi", "I", "Bi", "O", "O", "I", "Bi", "I", "Bi", "O", "O", "I", "Bi", "I", "Bi", "O", "O", "I", "Bi", "I", "Bi", "O", "O", "I", "Mg", "Mg", "Mg", "Mg", "Mg", "Mg", "Mg", "Mg", "Mg", "Mg", "Mg", "Mg", "Mg", "Mg", "Mg", "Mg", "Mg", "Mg", "Mg", "Mg", "Mg", "Mg", "Mg", "Mg", "Mg", "Mg", "Mg", "Mg", "Mg", "Mg", "Mg", "Mg", "Mg", "Mg", "Mg", "Mg", "Mg", "Mg", "Mg", "Mg", "Mg", "Mg", "Mg", "Mg", "Mg"], "positions_A": [[-7.815, 11.62, 25.122], [-5.823, 13.613, 26.958], [-5.825, 13.613, 22.691], [-7.815, 13.612, 23.89], [-5.825, 11.62, 23.89], [-7.817, 11.626, 20.785], [-3.832, 7.636, 25.122], [-1.839, 9.629, 26.958], [-1.839, 9.627, 22.691], [-3.831, 9.627, 23.89], [-1.84, 7.636, 23.89], [-3.826, 7.635, 20.785], [-3.831, 11.621, 25.119], [-1.839, 13.613, 26.959], [-1.838, 13.613, 22.691], [-3.831, 13.614, 23.89], [-1.837, 11.621, 23.89], [-3.831, 11.62, 20.796], [0.152, 3.653, 25.12], [2.146, 5.644, 26.958], [2.148, 5.642, 22.691], [0.154, 5.644, 23.89], [2.147, 3.652, 23.89], [0.159, 3.647, 20.789], [0.155, 7.635, 25.12], [2.146, 9.628, 26.958], [2.144, 9.63, 22.691], [0.154, 9.63, 23.89], [2.146, 7.636, 23.89], [0.149, 7.642, 20.79], [0.855, 3.07, 17.302], [-0.026, -0.03, 17.337], [-1.363, 5.284, 17.228], [-2.241, 2.176, 17.23], [-3.571, 7.499, 17.339], [-4.455, 4.397, 17.297], [-5.787, 9.707, 17.222], [-6.669, 6.606, 17.257], [-8.887, 8.826, 17.254], [-0.443, 1.771, 14.659], [-9.297, 10.625, 14.659], [-2.656, 3.984, 14.659], [0.443, 4.87, 14.659], [-4.87, 6.198, 14.659], [-1.771, 7.084, 14.659], [-7.084, 8.412, 14.659], [-7.969, 5.313, 14.659], [-10.182, 7.526, 14.659], [0.885, 3.099, 12.072], [0.0, 0.0, 12.072], [-1.328, 5.313, 12.072], [-2.214, 2.214, 12.072], [-3.542, 7.526, 12.072], [-4.427, 4.427, 12.072], [-5.755, 9.74, 12.072], [-6.641, 6.641, 12.072], [-8.854, 8.854, 12.072], [-0.443, 1.771, 9.487], [-9.297, 10.625, 9.487], [-2.656, 3.984, 9.487], [0.443, 4.87, 9.487], [-4.87, 6.198, 9.487], [-1.771, 7.084, 9.487], [-7.084, 8.412, 9.487], [-7.969, 5.313, 9.487], [-10.182, 7.526, 9.487], [0.885, 3.099, 6.878], [0.0, 0.0, 6.878], [-1.328, 5.313, 6.878], [-2.214, 2.214, 6.878], [-3.542, 7.526, 6.878], [-4.427, 4.427, 6.878], [-5.755, 9.74, 6.878], [-6.641, 6.641, 6.878], [-8.854, 8.854, 6.878]]}}], "notes_on_the_results": {"notes": ["in the slab's own method the sheet's conduction edge lies at −0.49 eV from the Fermi level, so with 0.1 eV of smearing electrons enter that band and hold the Fermi level there; the electron barrier uses HSE06's edge with its spin–orbit shift, which lies at −0.16 eV from that one", "a negative electron barrier means that there is none, and its size is overstated, by up to 0.16 eV, since in the slab's own method, which has no spin–orbit coupling, that band begins to fill so much later"]}, "run_times": ["starting structure from the learned potential PET-MAD, 2 runs (66 to 75 atoms): 26 to 46 s each on 16 vCPUs (AMD EPYC).", "r²SCAN+rVV10 relaxation in our DFT code, 2 runs (66 to 75 atoms): 749 to 927 s each on 16 vCPUs (AMD EPYC).", "r²SCAN+rVV10 single point in our DFT code (66 atoms): 186 s on 16 vCPUs (Intel Xeon).", "r²SCAN+rVV10 single points on the whole and its two parts in our DFT code, 2 runs (66 to 75 atoms): 303 to 380 s each on 16 vCPUs (AMD EPYC, Intel Xeon).", "r²SCAN+rVV10 single point in our DFT code (75 atoms): 84 s on 60 vCPUs (AMD EPYC).", "HSE06 run on the free sheet of BiOI for its spin–orbit shifts, without the coupling, started from r²SCAN, in our DFT code (6 atoms): 30 s on 16 vCPUs (Intel Xeon).", "HSE06 run on the free sheet of BiOI for its spin–orbit shifts, with the coupling, started from r²SCAN, in our DFT code (6 atoms): 369 s on 16 vCPUs (Intel Xeon)."]}